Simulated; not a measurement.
{"series": "Core levels after a step on several surfaces: ZrCp(NMe₂)₃ binds at X–H and loses NMe₂ as HNMe₂", "what_changes": "the surface", "about": "These values are gathered from the members' own records, and the series may have further members that aren't given here. A pair of members is compared in the methods that have both. The methods disagree on it if two put it in opposite orders, each by more than any stated margin, and it's otherwise too close to tell if one is within that margin. Signs are counted likewise. A percentage is null where the mean size is within the margin. Agreement between methods doesn't show that they're right.", "quantities": [{"quantity": "Zr 3d5/2 binding energy from the clean face's vacuum level, in eV", "methods_and_checks": ["Plane-wave PAW DFT in VASP 6.6.1, as the difference of total energies with and without a core hole, corrected on a surface for the hole's periodic images. Each functional takes the same structure, which r²SCAN+rVV10 in our DFT code relaxed, mostly from a learned potential's proposal. Each element's binding energies are tied to one measured line, so the functionals' agreement on their size shows little, and it's their changes between members that test them. The runs have a frozen core, and on our test molecules r²SCAN's 2p shifts of Al, Si, P and S were on average 6 to 7% larger than all-electron PySCF's, by up to 0.6 eV, and some metals' were off by as large a share or more. A small shift whose initial- and final-state parts nearly cancel can be off by a larger one. A member with unlike atoms of an element gives the sort that its note names. Unless the quantity names an element, that atom can be of another element from one member to the next, as the one that binds comes first. Outside metals each face has its own zero, its vacuum level, so a change of binding energy between faces includes that of their potentials, and spectra wouldn't show it as it stands. Members can differ in their site and coverage, and their own records have the known errors."], "members": [{"member": "AlN(10-10), with one NH₂ on each top Al and one H on each top N", "note": "3d5/2 of Zr in C9H17N2Zr, bonded to 2 N and 5 C, and to 2 N of the surface; its sort is unchecked against measurements", "r²SCAN": 184.4, "HSE06": 184.32, "PBEsol": 184.06}, {"member": "Ge(100)-(2×1), with one H on each dimer atom", "note": "3d5/2 of Zr in C9H17N2Zr, bonded to 2 N and 5 C, and to Ge of the surface; its sort is unchecked against measurements", "r²SCAN": 185.16, "HSE06": 185.03, "PBEsol": 184.89}, {"member": "Ge(100)-(2×1), with one OH and one H on each dimer, and every OH on the same side of the row", "note": "3d5/2 of Zr in C9H17N2Zr, bonded to 2 N and 5 C, and to O of the surface; its sort is unchecked against measurements", "r²SCAN": 185.19, "HSE06": 185.13, "PBEsol": 184.9}, {"member": "Si(100)-(2×1), with one H on each dimer atom", "note": "3d5/2 of Zr in C9H17N2Zr, bonded to 2 N and 5 C, and to Si of the surface; its sort is unchecked against measurements", "r²SCAN": 185.25, "HSE06": 185.13, "PBEsol": 185.0}, {"member": "Si₀.₅Ge₀.₅(100)-(2×1), with one H on each dimer atom", "note": "3d5/2 of Zr in C9H17N2Zr, bonded to 2 N and 5 C, and to Si of the surface; its sort is unchecked against measurements", "r²SCAN": 185.16, "HSE06": 185.04, "PBEsol": 184.9}, {"member": "amorphous HfO₂ with 6.7 OH per nm²", "note": "3d5/2 of Zr in C9H17N2Zr, bonded to 2 N and 5 C, and to 2 O of the surface; its own record has a doubt; its sort is unchecked against measurements", "r²SCAN": 185.45, "HSE06": 185.43, "PBEsol": 185.13}, {"member": "amorphous Ta₂O₅ with 4.7 OH per nm²", "note": "3d5/2 of Zr in C9H17N2Zr, bonded to 2 N and 5 C, and to O of the surface; its sort is unchecked against measurements", "r²SCAN": 185.63, "HSE06": 185.57, "PBEsol": 185.32}, {"member": "hydroxylated bixbyite In₂O₃(111), with 3.4 bridging OH per nm²", "note": "3d5/2 of Zr in C9H17N2Zr, bonded to 2 N and 5 C, and to O of the surface; its sort is unchecked against measurements", "r²SCAN": 185.44, "HSE06": 185.39, "PBEsol": 185.15}, {"member": "hydroxylated hexagonal La₂O₃(0001), with 10.0 OH per nm²", "note": "3d5/2 of Zr in C9H17N2Zr, bonded to 2 N and 5 C, and to 2 O of the surface; its own record has a doubt; its sort is unchecked against measurements. Its energy was slow to settle, as La₂O₃'s is without a hole too.", "r²SCAN": 184.49, "HSE06": 184.45, "PBEsol": 184.17}, {"member": "hydroxylated monoclinic HfO₂(-111), with 2.3 terminal OH and 2.3 bridging OH per nm²", "note": "3d5/2 of Zr in C9H17N2Zr, bonded to 2 N and 5 C, and to 2 O of the surface; its sort is unchecked against measurements", "r²SCAN": 186.1, "HSE06": 186.07, "PBEsol": 185.81}, {"member": "hydroxylated monoclinic HfO₂(-111), with 2.3 terminal OH, 2.3 bridging OH and 2.3 H₂O per nm²", "note": "3d5/2 of Zr in C9H17N2Zr, bonded to 2 N and 5 C, and to 2 O of the surface; its own record has a doubt; its sort is unchecked against measurements", "r²SCAN": 185.49, "HSE06": 185.44, "PBEsol": 185.15}, {"member": "hydroxylated monoclinic HfO₂(001), with 7.6 bridging OH per nm²", "note": "3d5/2 of Zr in C9H17N2Zr, bonded to H, 2 N and 6 C, and to 3 O of the surface; its sort is unchecked against measurements", "r²SCAN": 186.48, "HSE06": 186.47, "PBEsol": 186.15}, {"member": "hydroxylated monoclinic ZrO₂(-111), with 4.5 bridging OH per nm²", "note": "3d5/2 of Zr in C9H17N2Zr, bonded to 2 N and 5 C, and to 2 O of the surface; its sort is unchecked against measurements", "r²SCAN": 185.68, "HSE06": 185.63, "PBEsol": 185.42}, {"member": "hydroxylated monoclinic ZrO₂(001), with 7.5 bridging OH per nm²", "note": "3d5/2 of Zr in C9H17N2Zr, bonded to 2 N and 5 C, and to 3 O of the surface; its sort is unchecked against measurements", "r²SCAN": 186.04, "HSE06": 186.01, "PBEsol": 185.71}, {"member": "hydroxylated wurtzite ZnO(0001), with 5.6 bridging OH per nm²", "note": "3d5/2 of Zr in C9H17N2Zr, bonded to 2 N and 5 C, and to 2 O of the surface; its own record has a doubt; its sort is unchecked against measurements", "r²SCAN": 183.86, "HSE06": 183.78, "PBEsol": 183.62}, {"member": "hydroxylated α-Al₂O₃(0001), with 15.3 bridging OH per nm²", "note": "3d5/2 of Zr in C9H17N2Zr, bonded to 2 N and 5 C, and to 3 O of the surface; its sort is unchecked against measurements", "r²SCAN": 185.11, "HSE06": 185.09, "PBEsol": 184.79}, {"member": "hydroxylated α-Al₂O₃(0001), with 5.1 terminal OH and 5.1 bridging OH per nm²", "note": "3d5/2 of Zr in C9H17N2Zr, bonded to 2 N and 5 C, and to O of the surface; its own record has a doubt; its sort is unchecked against measurements", "r²SCAN": 186.89, "HSE06": 186.85, "PBEsol": 186.53}, {"member": "hydroxylated β-Ga₂O₃(010), with 5.8 terminal OH and 5.8 bridging OH per nm²", "note": "3d5/2 of Zr in C9H17N2Zr, bonded to 2 N and 5 C, and to 3 O of the surface; its sort is unchecked against measurements", "r²SCAN": 186.2, "HSE06": 186.17, "PBEsol": 185.83}, {"member": "α-cristobalite SiO₂(101) with 4.9 single silanols per nm²", "note": "3d5/2 of Zr in C9H17N2Zr, bonded to 2 N and 5 C, and to O of the surface; its sort is unchecked against measurements", "r²SCAN": 186.42, "HSE06": 186.36, "PBEsol": 186.12}, {"member": "β-Si₃N₄(0001) with 6.0 NH₂ and 6.0 NH per nm²", "note": "3d5/2 of Zr in C9H17N2Zr, bonded to 2 N and 5 C, and to N of the surface; its sort is unchecked against measurements", "r²SCAN": 184.66, "HSE06": 184.57, "PBEsol": 184.36}], "agreement": {"margin": 0.1, "all methods": {"on_each_member's_sign": {"agree": 20, "disagree": 0}, "on_each_pair's_order": {"agree": 172, "disagree": 0, "too_close_to_tell": 18}}, "HSE06 against r²SCAN": {"on_each_member's_sign": {"agree": 20, "disagree": 0}, "on_each_pair's_order": {"agree": 172, "disagree": 0, "too_close_to_tell": 18}, "mean_difference": -0.0585, "mean_absolute_difference_as_percent_of_the_mean_size": 0.0, "mean_absolute_difference_in_changes_between_members_as_percent_of_their_mean_size": 4.5}, "PBEsol against r²SCAN": {"on_each_member's_sign": {"agree": 20, "disagree": 0}, "on_each_pair's_order": {"agree": 173, "disagree": 0, "too_close_to_tell": 17}, "mean_difference": -0.304, "mean_absolute_difference_as_percent_of_the_mean_size": 0.2, "mean_absolute_difference_in_changes_between_members_as_percent_of_their_mean_size": 4.8}}}, {"quantity": "N 1s binding energy from the clean face's vacuum level, in eV", "methods_and_checks": ["Plane-wave PAW DFT in VASP 6.6.1, as the difference of total energies with and without a core hole, corrected on a surface for the hole's periodic images. Each functional takes the same structure, which r²SCAN+rVV10 in our DFT code relaxed, mostly from a learned potential's proposal. Each element's binding energies are tied to one measured line, so the functionals' agreement on their size shows little, and it's their changes between members that test them. The runs have a frozen core, and on our test molecules r²SCAN's 2p shifts of Al, Si, P and S were on average 6 to 7% larger than all-electron PySCF's, by up to 0.6 eV, and some metals' were off by as large a share or more. A small shift whose initial- and final-state parts nearly cancel can be off by a larger one. A member with unlike atoms of an element gives the sort that its note names. Unless the quantity names an element, that atom can be of another element from one member to the next, as the one that binds comes first. Outside metals each face has its own zero, its vacuum level, so a change of binding energy between faces includes that of their potentials, and spectra wouldn't show it as it stands. Members can differ in their site and coverage, and their own records have the known errors."], "members": [{"member": "AlN(10-10), with one NH₂ on each top Al and one H on each top N", "note": "1s of N in C9H17N2Zr, bonded to 2 C and Zr; its sort is unchecked against measurements", "r²SCAN": 401.28, "HSE06": 401.3, "PBEsol": 401.42}, {"member": "Ge(100)-(2×1), with one H on each dimer atom", "note": "1s of N in C9H17N2Zr, bonded to 2 C and Zr; its sort is unchecked against measurements", "r²SCAN": 402.7, "HSE06": 402.68, "PBEsol": 402.86}, {"member": "Ge(100)-(2×1), with one OH and one H on each dimer, and every OH on the same side of the row", "note": "1s of N in C9H17N2Zr, bonded to 2 C and Zr; its sort is unchecked against measurements", "r²SCAN": 402.33, "HSE06": 402.37, "PBEsol": 402.51}, {"member": "Si(100)-(2×1), with one H on each dimer atom", "note": "1s of N in C9H17N2Zr, bonded to 2 C and Zr; its sort is unchecked against measurements", "r²SCAN": 402.74, "HSE06": 402.74, "PBEsol": 402.92}, {"member": "Si₀.₅Ge₀.₅(100)-(2×1), with one H on each dimer atom", "note": "1s of N in C9H17N2Zr, bonded to 2 C and Zr; its sort is unchecked against measurements", "r²SCAN": 402.66, "HSE06": 402.64, "PBEsol": 402.84}, {"member": "amorphous HfO₂ with 6.7 OH per nm²", "note": "1s of N in C9H17N2Zr, bonded to 2 C and Zr, and to Hf of the surface; its own record has a doubt; its sort is unchecked against measurements", "r²SCAN": 402.29, "HSE06": 402.39, "PBEsol": 402.43}, {"member": "amorphous Ta₂O₅ with 4.7 OH per nm²", "note": "1s of N in C9H17N2Zr, bonded to 2 C and Zr; its sort is unchecked against measurements", "r²SCAN": 402.66, "HSE06": 402.7, "PBEsol": 402.82}, {"member": "hydroxylated bixbyite In₂O₃(111), with 3.4 bridging OH per nm²", "note": "1s of N in C9H17N2Zr, bonded to 2 C and Zr, and to In of the surface; its sort is unchecked against measurements", "r²SCAN": 402.73, "HSE06": 402.81, "PBEsol": 402.86}, {"member": "hydroxylated hexagonal La₂O₃(0001), with 10.0 OH per nm²", "note": "1s of N in C9H17N2Zr, bonded to 2 C and Zr; its own record has a doubt; its sort is unchecked against measurements. Its energy was slow to settle, as La₂O₃'s is without a hole too.", "r²SCAN": 401.08, "HSE06": 401.11, "PBEsol": 401.25}, {"member": "hydroxylated monoclinic HfO₂(-111), with 2.3 terminal OH and 2.3 bridging OH per nm²", "note": "1s of N in C9H17N2Zr, bonded to 2 C and Zr, and to Hf of the surface; its sort is unchecked against measurements", "r²SCAN": 403.02, "HSE06": 403.12, "PBEsol": 403.18}, {"member": "hydroxylated monoclinic HfO₂(-111), with 2.3 terminal OH, 2.3 bridging OH and 2.3 H₂O per nm²", "note": "1s of N in C9H17N2Zr, bonded to 2 C and Zr; the mean of 1 at 401.98 and 1 at 402.29 in r²SCAN; its own record has a doubt; its sort is unchecked against measurements", "r²SCAN": 402.14, "HSE06": 402.14, "PBEsol": 402.32}, {"member": "hydroxylated monoclinic HfO₂(001), with 7.6 bridging OH per nm²", "note": "1s of N in C9H17N2Zr, bonded to 2 C and Zr, and to Hf of the surface; its sort is unchecked against measurements", "r²SCAN": 402.72, "HSE06": 402.83, "PBEsol": 402.89}, {"member": "hydroxylated monoclinic ZrO₂(-111), with 4.5 bridging OH per nm²", "note": "1s of N in C9H17N2Zr, bonded to 2 C and Zr, and to Zr of the surface; its sort is unchecked against measurements", "r²SCAN": 402.61, "HSE06": 402.69, "PBEsol": 402.8}, {"member": "hydroxylated monoclinic ZrO₂(001), with 7.5 bridging OH per nm²", "note": "1s of N in C9H17N2Zr, bonded to 2 C and Zr, and to Zr of the surface; its sort is unchecked against measurements", "r²SCAN": 402.82, "HSE06": 402.92, "PBEsol": 402.97}, {"member": "hydroxylated wurtzite ZnO(0001), with 5.6 bridging OH per nm²", "note": "1s of N in C9H17N2Zr, bonded to 2 C and Zr, and to Zn of the surface; its own record has a doubt; its sort is unchecked against measurements", "r²SCAN": 400.95, "HSE06": 400.96, "PBEsol": 401.16}, {"member": "hydroxylated α-Al₂O₃(0001), with 15.3 bridging OH per nm²", "note": "1s of N in C9H17N2Zr, bonded to 2 C and Zr; its sort is unchecked against measurements", "r²SCAN": 401.2, "HSE06": 401.22, "PBEsol": 401.4}, {"member": "hydroxylated α-Al₂O₃(0001), with 5.1 terminal OH and 5.1 bridging OH per nm²", "note": "1s of N in C9H17N2Zr, bonded to 2 C and Zr; its own record has a doubt; its sort is unchecked against measurements", "r²SCAN": 403.89, "HSE06": 403.93, "PBEsol": 404.01}, {"member": "hydroxylated β-Ga₂O₃(010), with 5.8 terminal OH and 5.8 bridging OH per nm²", "note": "1s of N in C9H17N2Zr, bonded to 2 C and Zr, and to Ga of the surface; its sort is unchecked against measurements", "r²SCAN": 402.86, "HSE06": 402.95, "PBEsol": 403.0}, {"member": "α-cristobalite SiO₂(101) with 4.9 single silanols per nm²", "note": "1s of N in C9H17N2Zr, bonded to 2 C and Zr; its sort is unchecked against measurements", "r²SCAN": 403.48, "HSE06": 403.51, "PBEsol": 403.64}, {"member": "β-Si₃N₄(0001) with 6.0 NH₂ and 6.0 NH per nm²", "note": "1s of N in C9H17N2Zr, bonded to 2 C and Zr; its sort is unchecked against measurements", "r²SCAN": 401.86, "HSE06": 401.86, "PBEsol": 402.03}], "agreement": {"margin": 0.1, "all methods": {"on_each_member's_sign": {"agree": 20, "disagree": 0}, "on_each_pair's_order": {"agree": 161, "disagree": 0, "too_close_to_tell": 29}}, "HSE06 against r²SCAN": {"on_each_member's_sign": {"agree": 20, "disagree": 0}, "on_each_pair's_order": {"agree": 165, "disagree": 0, "too_close_to_tell": 25}, "mean_difference": 0.0425, "mean_absolute_difference_as_percent_of_the_mean_size": 0.0, "mean_absolute_difference_in_changes_between_members_as_percent_of_their_mean_size": 5.7}, "PBEsol against r²SCAN": {"on_each_member's_sign": {"agree": 20, "disagree": 0}, "on_each_pair's_order": {"agree": 162, "disagree": 0, "too_close_to_tell": 28}, "mean_difference": 0.164, "mean_absolute_difference_as_percent_of_the_mean_size": 0.0, "mean_absolute_difference_in_changes_between_members_as_percent_of_their_mean_size": 3.1}}}, {"quantity": "C 1s binding energy from the clean face's vacuum level, in eV", "methods_and_checks": ["Plane-wave PAW DFT in VASP 6.6.1, as the difference of total energies with and without a core hole, corrected on a surface for the hole's periodic images. Each functional takes the same structure, which r²SCAN+rVV10 in our DFT code relaxed, mostly from a learned potential's proposal. Each element's binding energies are tied to one measured line, so the functionals' agreement on their size shows little, and it's their changes between members that test them. The runs have a frozen core, and on our test molecules r²SCAN's 2p shifts of Al, Si, P and S were on average 6 to 7% larger than all-electron PySCF's, by up to 0.6 eV, and some metals' were off by as large a share or more. A small shift whose initial- and final-state parts nearly cancel can be off by a larger one. A member with unlike atoms of an element gives the sort that its note names. Unless the quantity names an element, that atom can be of another element from one member to the next, as the one that binds comes first. Outside metals each face has its own zero, its vacuum level, so a change of binding energy between faces includes that of their potentials, and spectra wouldn't show it as it stands. Members can differ in their site and coverage, and their own records have the known errors."], "members": [{"member": "AlN(10-10), with one NH₂ on each top Al and one H on each top N", "note": "1s of C in C9H17N2Zr, bonded to 3 H and N; its sort is unchecked against measurements", "r²SCAN": 289.43, "HSE06": 289.44, "PBEsol": 289.4}, {"member": "Ge(100)-(2×1), with one H on each dimer atom", "note": "1s of C in C9H17N2Zr, bonded to 3 H and N; its sort is unchecked against measurements", "r²SCAN": 290.51, "HSE06": 290.49, "PBEsol": 290.44}, {"member": "Ge(100)-(2×1), with one OH and one H on each dimer, and every OH on the same side of the row", "note": "1s of C in C9H17N2Zr, bonded to 3 H and N; its sort is unchecked against measurements", "r²SCAN": 289.89, "HSE06": 289.92, "PBEsol": 289.82}, {"member": "Si(100)-(2×1), with one H on each dimer atom", "note": "1s of C in C9H17N2Zr, bonded to 3 H and N; its sort is unchecked against measurements", "r²SCAN": 290.56, "HSE06": 290.56, "PBEsol": 290.52}, {"member": "Si₀.₅Ge₀.₅(100)-(2×1), with one H on each dimer atom", "note": "1s of C in C9H17N2Zr, bonded to 3 H and N; its sort is unchecked against measurements", "r²SCAN": 290.46, "HSE06": 290.45, "PBEsol": 290.4}, {"member": "amorphous HfO₂ with 6.7 OH per nm²", "note": "1s of C in C9H17N2Zr, bonded to 3 H and N; the mean of 3 at 289.67 and 1 at 290.08 in r²SCAN; its own record has a doubt; its sort is unchecked against measurements", "r²SCAN": 289.77, "HSE06": 289.81, "PBEsol": 289.69}, {"member": "amorphous Ta₂O₅ with 4.7 OH per nm²", "note": "1s of C in C9H17N2Zr, bonded to H, 2 C and Zr; its sort is unchecked against measurements", "r²SCAN": 289.57, "HSE06": 289.71, "PBEsol": 289.61}, {"member": "hydroxylated bixbyite In₂O₃(111), with 3.4 bridging OH per nm²", "note": "1s of C in C9H17N2Zr, bonded to 3 H and N; the mean of 3 at 289.87 and 1 at 290.35 in r²SCAN; its sort is unchecked against measurements", "r²SCAN": 289.99, "HSE06": 290.02, "PBEsol": 289.92}, {"member": "hydroxylated hexagonal La₂O₃(0001), with 10.0 OH per nm²", "note": "1s of C in C9H17N2Zr, bonded to 3 H and N; its own record has a doubt; its sort is unchecked against measurements. Its energy was slow to settle, as La₂O₃'s is without a hole too.", "r²SCAN": 289.11, "HSE06": 289.14, "PBEsol": 289.05}, {"member": "hydroxylated monoclinic HfO₂(-111), with 2.3 terminal OH and 2.3 bridging OH per nm²", "note": "1s of C in C9H17N2Zr, bonded to 3 H and N; its sort is unchecked against measurements", "r²SCAN": 290.24, "HSE06": 290.29, "PBEsol": 290.18}, {"member": "hydroxylated monoclinic HfO₂(-111), with 2.3 terminal OH, 2.3 bridging OH and 2.3 H₂O per nm²", "note": "1s of C in C9H17N2Zr, bonded to 3 H and N; its own record has a doubt; its sort is unchecked against measurements", "r²SCAN": 290.04, "HSE06": 290.06, "PBEsol": 290.0}, {"member": "hydroxylated monoclinic HfO₂(001), with 7.6 bridging OH per nm²", "note": "1s of C in C9H17N2Zr, bonded to 3 H, N and Zr; its sort is unchecked against measurements", "r²SCAN": 291.01, "HSE06": 291.1, "PBEsol": 290.93}, {"member": "hydroxylated monoclinic ZrO₂(-111), with 4.5 bridging OH per nm²", "note": "1s of C in C9H17N2Zr, bonded to 3 H and N; its sort is unchecked against measurements", "r²SCAN": 290.01, "HSE06": 290.05, "PBEsol": 289.97}, {"member": "hydroxylated monoclinic ZrO₂(001), with 7.5 bridging OH per nm²", "note": "1s of C in C9H17N2Zr, bonded to 3 H and N; the mean of 2 at 289.78 and 2 at 290.39 in r²SCAN; its sort is unchecked against measurements", "r²SCAN": 290.09, "HSE06": 290.12, "PBEsol": 290.04}, {"member": "hydroxylated wurtzite ZnO(0001), with 5.6 bridging OH per nm²", "note": "1s of C in C9H17N2Zr, bonded to 3 H and N; its own record has a doubt; its sort is unchecked against measurements", "r²SCAN": 288.22, "HSE06": 288.23, "PBEsol": 288.2}, {"member": "hydroxylated α-Al₂O₃(0001), with 15.3 bridging OH per nm²", "note": "1s of C in C9H17N2Zr, bonded to H, 2 C and Zr; its sort is unchecked against measurements", "r²SCAN": 288.25, "HSE06": 288.34, "PBEsol": 288.31}, {"member": "hydroxylated α-Al₂O₃(0001), with 5.1 terminal OH and 5.1 bridging OH per nm²", "note": "1s of C in C9H17N2Zr, bonded to H, 2 C and Zr; its own record has a doubt; its sort is unchecked against measurements", "r²SCAN": 290.6, "HSE06": 290.75, "PBEsol": 290.57}, {"member": "hydroxylated β-Ga₂O₃(010), with 5.8 terminal OH and 5.8 bridging OH per nm²", "note": "1s of C in C9H17N2Zr, bonded to 3 H and N; its sort is unchecked against measurements", "r²SCAN": 290.35, "HSE06": 290.37, "PBEsol": 290.3}, {"member": "α-cristobalite SiO₂(101) with 4.9 single silanols per nm²", "note": "1s of C in C9H17N2Zr, bonded to 3 H and N; its sort is unchecked against measurements", "r²SCAN": 291.19, "HSE06": 291.2, "PBEsol": 291.15}, {"member": "β-Si₃N₄(0001) with 6.0 NH₂ and 6.0 NH per nm²", "note": "1s of C in C9H17N2Zr, bonded to H, 2 C and Zr; its sort is unchecked against measurements", "r²SCAN": 288.95, "HSE06": 289.05, "PBEsol": 289.0}], "agreement": {"margin": 0.1, "all methods": {"on_each_member's_sign": {"agree": 20, "disagree": 0}, "on_each_pair's_order": {"agree": 172, "disagree": 0, "too_close_to_tell": 18}}, "HSE06 against r²SCAN": {"on_each_member's_sign": {"agree": 20, "disagree": 0}, "on_each_pair's_order": {"agree": 172, "disagree": 0, "too_close_to_tell": 18}, "mean_difference": 0.043, "mean_absolute_difference_as_percent_of_the_mean_size": 0.0, "mean_absolute_difference_in_changes_between_members_as_percent_of_their_mean_size": 5.7}, "PBEsol against r²SCAN": {"on_each_member's_sign": {"agree": 20, "disagree": 0}, "on_each_pair's_order": {"agree": 174, "disagree": 0, "too_close_to_tell": 16}, "mean_difference": -0.037, "mean_absolute_difference_as_percent_of_the_mean_size": 0.0, "mean_absolute_difference_in_changes_between_members_as_percent_of_their_mean_size": 4.7}}}, {"quantity": "shift from the substrate's own line, of a surface atom that the species has changed, in eV", "methods_and_checks": ["Plane-wave PAW DFT in VASP 6.6.1, as the difference of total energies with and without a core hole, corrected on a surface for the hole's periodic images. Each functional takes the same structure, which r²SCAN+rVV10 in our DFT code relaxed, mostly from a learned potential's proposal. Each element's binding energies are tied to one measured line, so the functionals' agreement on their size shows little, and it's their changes between members that test them. The runs have a frozen core, and on our test molecules r²SCAN's 2p shifts of Al, Si, P and S were on average 6 to 7% larger than all-electron PySCF's, by up to 0.6 eV, and some metals' were off by as large a share or more. A small shift whose initial- and final-state parts nearly cancel can be off by a larger one. A member with unlike atoms of an element gives the sort that its note names. Unless the quantity names an element, that atom can be of another element from one member to the next, as the one that binds comes first. Outside metals each face has its own zero, its vacuum level, so a change of binding energy between faces includes that of their potentials, and spectra wouldn't show it as it stands. Members can differ in their site and coverage, and their own records have the known errors."], "members": [{"member": "AlN(10-10), with one NH₂ on each top Al and one H on each top N", "note": "1s of surface N bonded to H and Al, and to Zr of the species; its sort is unchecked against measurements", "r²SCAN": -1.07, "HSE06": -1.11, "PBEsol": -1.03}, {"member": "Ge(100)-(2×1), with one H on each dimer atom", "note": "3d5/2 of surface Ge bonded to 3 Ge, and to Zr of the species; its sort is unchecked against measurements", "r²SCAN": -0.4, "HSE06": -0.37, "PBEsol": -0.37}, {"member": "Si(100)-(2×1), with one H on each dimer atom", "note": "2p3/2 of surface Si bonded to 3 Si, and to Zr of the species; its sort is unchecked against measurements", "r²SCAN": -0.36, "HSE06": -0.32, "PBEsol": -0.29}, {"member": "Si₀.₅Ge₀.₅(100)-(2×1), with one H on each dimer atom", "note": "2p3/2 of surface Si bonded to 3 Ge, and to Zr of the species; its sort is unchecked against measurements", "r²SCAN": -0.37, "HSE06": -0.34, "PBEsol": -0.31}, {"member": "amorphous HfO₂ with 6.7 OH per nm²", "note": "1s of surface O bonded to Hf, and to Zr of the species; its own record has a doubt; its sort is unchecked against measurements", "r²SCAN": -0.02, "HSE06": -0.07, "PBEsol": -0.03}, {"member": "amorphous Ta₂O₅ with 4.7 OH per nm²", "note": "1s of surface O bonded to Ta, and to Zr of the species; its sort is unchecked against measurements", "r²SCAN": 0.3, "HSE06": 0.25, "PBEsol": 0.23}, {"member": "hydroxylated bixbyite In₂O₃(111), with 3.4 bridging OH per nm²", "note": "3d5/2 of surface In bonded to 5 O, and to N of the species; its sort is unchecked against measurements", "r²SCAN": 0.21, "HSE06": 0.22, "PBEsol": 0.17}, {"member": "hydroxylated hexagonal La₂O₃(0001), with 10.0 OH per nm²", "note": "1s of surface O bonded to 2 La, and to Zr of the species; its own record has a doubt; its sort is unchecked against measurements. Its energy was slow to settle, as La₂O₃'s is without a hole too.", "r²SCAN": 0.62, "HSE06": 0.62, "PBEsol": 0.54}, {"member": "hydroxylated monoclinic HfO₂(-111), with 2.3 terminal OH and 2.3 bridging OH per nm²", "note": "4f7/2 of surface Hf bonded to 6 O, and to N of the species; its sort is unchecked against measurements", "r²SCAN": 0.0, "HSE06": 0.02, "PBEsol": -0.01}, {"member": "hydroxylated monoclinic HfO₂(-111), with 2.3 terminal OH, 2.3 bridging OH and 2.3 H₂O per nm²", "note": "1s of surface O bonded to H and Hf, and to Zr of the species; its own record has a doubt; its sort is unchecked against measurements", "r²SCAN": 1.05, "HSE06": 1.05, "PBEsol": 0.9}, {"member": "hydroxylated monoclinic HfO₂(001), with 7.6 bridging OH per nm²", "note": "1s of surface O bonded to 2 Hf, and to Zr of the species; its sort is unchecked against measurements", "r²SCAN": -0.4, "HSE06": -0.4, "PBEsol": -0.39}, {"member": "hydroxylated monoclinic ZrO₂(-111), with 4.5 bridging OH per nm²", "note": "3d5/2 of surface Zr bonded to 6 O, and to N of the species; its sort is unchecked against measurements", "r²SCAN": -0.06, "HSE06": -0.05, "PBEsol": -0.06}, {"member": "hydroxylated monoclinic ZrO₂(001), with 7.5 bridging OH per nm²", "note": "1s of surface O bonded to 2 Zr, and to Zr of the species; its sort is unchecked against measurements", "r²SCAN": -0.42, "HSE06": -0.44, "PBEsol": -0.39}, {"member": "hydroxylated wurtzite ZnO(0001), with 5.6 bridging OH per nm²", "note": "1s of surface O bonded to Zn, and to Zr of the species; its own record has a doubt; its sort is unchecked against measurements. Its polar slab has a field that, by a PBEsol test of one ending, lowers the top's lines against the substrate's own by roughly 0.2 eV, which can be most of a shift.", "r²SCAN": -0.95, "HSE06": -0.93, "PBEsol": -0.98}, {"member": "hydroxylated α-Al₂O₃(0001), with 15.3 bridging OH per nm²", "note": "1s of surface O bonded to 2 Al, and to Zr of the species; its sort is unchecked against measurements", "r²SCAN": -0.88, "HSE06": -0.85, "PBEsol": -0.84}, {"member": "hydroxylated α-Al₂O₃(0001), with 5.1 terminal OH and 5.1 bridging OH per nm²", "note": "1s of surface O bonded to H and Al, and to Zr of the species; its own record has a doubt; its sort is unchecked against measurements", "r²SCAN": 2.24, "HSE06": 2.31, "PBEsol": 2.11}, {"member": "hydroxylated β-Ga₂O₃(010), with 5.8 terminal OH and 5.8 bridging OH per nm²", "note": "1s of surface O bonded to 2 Ga, and to Zr of the species; its sort is unchecked against measurements", "r²SCAN": -0.66, "HSE06": -0.68, "PBEsol": -0.64}, {"member": "α-cristobalite SiO₂(101) with 4.9 single silanols per nm²", "note": "1s of surface O bonded to Si, and to Zr of the species; its sort is unchecked against measurements", "r²SCAN": -1.58, "HSE06": -1.6, "PBEsol": -1.52}, {"member": "β-Si₃N₄(0001) with 6.0 NH₂ and 6.0 NH per nm²", "note": "1s of surface N bonded to H and Si, and to Zr of the species; its sort is unchecked against measurements", "r²SCAN": -0.18, "HSE06": -0.19, "PBEsol": -0.19}], "agreement": {"margin": 0.1, "all methods": {"on_each_member's_sign": {"agree": 16, "disagree": 0, "too_close_to_tell": 3}, "on_each_pair's_order": {"agree": 154, "disagree": 0, "too_close_to_tell": 17}}, "HSE06 against r²SCAN": {"on_each_member's_sign": {"agree": 16, "disagree": 0, "too_close_to_tell": 3}, "on_each_pair's_order": {"agree": 156, "disagree": 0, "too_close_to_tell": 15}, "mean_difference": 0.00263, "mean_absolute_difference_as_percent_of_the_mean_size": 4.0, "mean_absolute_difference_in_changes_between_members_as_percent_of_their_mean_size": 4.0}, "PBEsol against r²SCAN": {"on_each_member's_sign": {"agree": 16, "disagree": 0, "too_close_to_tell": 3}, "on_each_pair's_order": {"agree": 154, "disagree": 0, "too_close_to_tell": 17}, "mean_difference": -0.00895, "mean_absolute_difference_as_percent_of_the_mean_size": 7.6, "mean_absolute_difference_in_changes_between_members_as_percent_of_their_mean_size": 7.7}}}]}